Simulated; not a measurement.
{"formula": "Y2S3", "space_group": "P2_1/m", "property": "relaxed structure and ground state", "method": {"name": "MS2", "program": "VASP 6.6.1", "in_general": "The crystal is relaxed with density functional theory in VASP, a plane-wave PAW code, using MS2, a meta-GGA functional, with spin. DFT starts from a learned potential's guess (PET-MAD or PET-OMat) where that lies near the starting structure, and from the starting structure too where the guess goes far. A few collinear magnetic orders are tried wherever a moment survives, and the relaxation keeps the starting symmetry unless such an order lowers it. All this is at 0 K, for perfectly ordered crystals, without zero-point energy, spin–orbit coupling, a Hubbard U or long-range dispersion forces. VASP gives the energies, forces and stresses, and our own optimiser moves the atoms and the cell, with the stress corrected for the finite cutoff. In our tests, runs on one structure settled in states up to 0.17 eV per atom apart, and volumes were up to 8% too small."}, "values": {"volume_Å3_per_atom": 23.81, "density_g_per_cm3": 3.82, "formation_energy_eV_per_atom": -2.286, "band_gap_eV": 1.84, "least_direct_gap_eV": 1.84, "magnetic_order": "none"}, "structure": {"cell": {"a": 10.197, "b": 4.024, "c": 17.61, "beta": 98.67}, "sites": [["Y", "2e", 0.0133, 0.25, 0.1012], ["Y", "2e", 0.3107, 0.25, 0.4795], ["Y", "2e", 0.3129, 0.25, 0.7795], ["Y", "2e", 0.3753, 0.25, 0.0699], ["Y", "2e", 0.6701, 0.25, 0.7184], ["Y", "2e", 0.9513, 0.25, 0.385], ["S", "2e", 0.1323, 0.25, 0.9686], ["S", "2e", 0.1813, 0.25, 0.3182], ["S", "2e", 0.2312, 0.25, 0.6269], ["S", "2e", 0.4483, 0.25, 0.9247], ["S", "2e", 0.4922, 0.25, 0.2317], ["S", "2e", 0.5489, 0.25, 0.5756], ["S", "2e", 0.7896, 0.25, 0.869], ["S", "2e", 0.8619, 0.25, 0.2181], ["S", "2e", 0.8851, 0.25, 0.5329]], "relaxed_in": "MS2", "starting_structure": "a measured one from the Crystallography Open Database", "before_relaxation": {"space_group": "P2_1/m", "cell": {"a": 10.174, "b": 4.011, "c": 17.523, "beta": 98.6}, "sites": [["Y", "2e", 0.0132, 0.25, 0.102], ["Y", "2e", 0.3111, 0.25, 0.4797], ["Y", "2e", 0.3131, 0.25, 0.7798], ["Y", "2e", 0.375, 0.25, 0.0699], ["Y", "2e", 0.6711, 0.25, 0.719], ["Y", "2e", 0.9507, 0.25, 0.3847], ["S", "2e", 0.1337, 0.25, 0.9683], ["S", "2e", 0.1794, 0.25, 0.3155], ["S", "2e", 0.2326, 0.25, 0.6269], ["S", "2e", 0.4486, 0.25, 0.9243], ["S", "2e", 0.4923, 0.25, 0.232], ["S", "2e", 0.5495, 0.25, 0.5758], ["S", "2e", 0.7891, 0.25, 0.8698], ["S", "2e", 0.8629, 0.25, 0.2183], ["S", "2e", 0.8847, 0.25, 0.5333]]}}, "measured": ["Measured at 293 K: a = 10.174 Å, b = 4.011 Å, c = 17.523 Å and β = 98.60° (European Journal of Solid State and Inorganic Chemistry 29, 1015, 1992; COD 4030479). The relaxed volume is 1.0% larger. In the measured cell, the relaxed fractional coordinates put every atom within 0.05 Å of its measured place."], "notes_on_the_results": {"notes": ["Relaxed Y₂S₃: space group P2_1/m, 30 atoms in the primitive cell, 23.81 Å³ per atom, 3.82 g/cm³", "Neighbours: Y1 and Y3 have 6 S at 2.69 to 2.86 Å [YS₆ octahedron, angles 77 to 109°]. Y2, Y4 and Y6 have 7 S at 2.69 to 2.95 Å. Y5 has 6 S at 2.63 to 2.83 Å [YS₆ octahedron, angles 84 to 98°]. S1, S2 and S3 have 4 Y at 2.66 to 2.95 Å. S4 and S6 have 4 Y at 2.63 to 2.77 Å. S5 and S7 have 5 Y at 2.75 to 2.93 Å. S8 has 4 Y (2 at 2.69, 1 at 2.75 and 1 at 2.94 Å). S9 has 5 Y (1 at 2.79, 2 at 2.82 and 2 at 2.86 Å). The shortest Y–Y distance is 3.79 Å.", "Formation energy: −2.286 eV per atom, from hcp Y (space group P6_3/mmc, ferromagnetic in MS2, unlike the real metal) and orthorhombic S₈ (space group Fddd).", "Magnetism: no moments survive from a start with parallel spins.", "Band gap (MS2): 1.84 eV, direct, at Γ."]}, "run_times": {"this_calculation": ["VASP, MS2 single point, 2 runs (30 atoms): 5.5 min (30 k-points) and 6.1 min (8 k-points, spin-polarised, light settings) on 16 vCPUs (AMD EPYC).", "The learned potential PET-OMat, finite-difference Hessian to precondition DFT's relaxation (30 atoms): 19 s on 4 vCPUs (Intel Xeon).", "VASP, MS2 relaxation (30 atoms, 8 k-points, 3 steps): 8.7 min on 16 vCPUs (AMD EPYC).", "VASP, MS2 single point with band energies (30 atoms, 16 k-points, bands at 57 k-points): 1.7 h on 16 vCPUs (AMD EPYC).", "Together these used 33 vCPU-hours."]}}